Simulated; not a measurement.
{"formula": "SiO2", "space_group": "Cc", "property": "core-level shift in X-ray photoemission", "of": {"line": "O 1s", "reference": "IrO₂, in space group 136"}, "method": {"name": "r²SCAN without spin–orbit coupling, with a core electron taken out of one atom in a supercell of 36 atoms, and the valence electrons relaxed (ΔSCF). Our own script subtracts the reference crystal's result", "program": "VASP 6.6.1, with our DFT code and pydefect 0.10.1 for a charged supercell's images", "known_error": "In our tests on 16 lines of oxides with a gap, 11 shifts were 0.4 to 1.5 eV above the measured ones, by 1.1 on average, and the others, which were Ti's and those of the narrow-gap Bi₂O₂Se, were up to 0.8 below them."}, "notes": ["The hole leaves the supercell charged. The screening part includes a correction of +1.19 eV for its periodic images, with the electrons' permittivity of 2.1 that our DFT code gives in r²SCAN.", "Counted from the valence band's top, as the known error's measurements of such crystals are too, a shift tells as much of that top as of the atom's charge. Counted from the Fermi level, as most spectra are, the line would lie higher by up to that top's real distance from the conduction band. The top is r²SCAN's, whose error differs between kinds of state, so a small shift between two crystals with unlike tops may be the functional's.", "The sites of O are numbered as the structure lists them, and a value without a site is the mean over its atoms.", "A positive shift is a higher binding energy than the reference's. The initial-state part is from the level's depth in the ground state, and the screening part is positive where the hole is screened less well than in the reference. Satellites, vibrations and surfaces are left out.", "The level's depth is from the crystal's own cell, and the screening part from two runs of the supercell with the same settings, with the hole and without. There the hole's atom is a species of its own, and the others may have softer PAW files.", "The reference was calculated at its measured structure.", "The remaining notes are on the crystal's structure and ground state.", "The gap in r²SCAN is typically 20 to 30% too narrow, by our tests."], "caution": "The crystal's structure or ground state is in some doubt; see the notes after the results.", "structure": {"cell": {"a": 5.053, "b": 8.613, "c": 8.282, "beta": 91.94}, "sites": [["Si", "4a", 0, 0.1262, 0], ["Si", "4a", 0.0026, 0.2096, 0.6257], ["O", "4a", 0.2995, 0.1562, 0.0661], ["O", "4a", 0.301, 0.2705, 0.6041], ["O", "4a", 0.4402, 0.4433, 0.0183], ["O", "4a", 0.4624, 0.328, 0.313]], "relaxed_in": "r²SCAN", "starting_structure": "a calculated one from the Materials Project"}, "values": {"binding_energy_from_the_valence_band_top_eV": 529.71, "binding_energy_shift_eV": -0.29, "initial_state_part_eV": -3.89, "screening_part_eV": 3.6, "binding_energy_from_the_valence_band_top_by_site_eV": {"O1": 529.71, "O2": 529.72, "O3": 529.69, "O4": 529.72}, "binding_energy_shift_by_site_eV": {"O1": -0.29, "O2": -0.28, "O3": -0.31, "O4": -0.28}, "initial_state_part_by_site_eV": {"O1": -3.9, "O2": -3.88, "O3": -3.9, "O4": -3.88}, "screening_part_by_site_eV": {"O1": 3.61, "O2": 3.59, "O3": 3.59, "O4": 3.6}, "counted_from": "the valence band's top", "reference_counted_from": "the Fermi level"}, "ground_state": {"method": "r²SCAN", "program": "our DFT code", "energy_above_hull_meV_per_atom": 8, "magnetic_order": "none"}, "notes_on_the_results": {"notes": ["The remaining notes are on the crystal's structure and ground state.", "The crystal lies 8 meV per atom above another structure of this formula, a measured one (COD 9005017) in space group P3_221."]}, "run_times": {"this_property": ["Our DFT code, r²SCAN DFPT permittivity and Born charges with their ground state (12 atoms, 48 k-points, further k-points of its own for the field's response): 12 s on 16 vCPUs (AMD EPYC).", "pydefect, image-charge correction: 2 s on 4 vCPUs (AMD EPYC).", "Its runs, timed or not, include those on its reference."]}}